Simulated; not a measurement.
{"formula": "MgCoGa", "space_group": "Imma", "property": "optical response and colour of a metal", "method": {"name": "r²SCAN", "program": "dft", "known_error": "In our tests on 21 metals, its reflectance near 633 nm missed the measured one by 4 percentage points in the median, but by 19 to 28 in copper, TiN and AuAl₂, and in an earlier test by 38 in VN."}, "notes": ["The spectrum is that of independent particles, without local fields or spin–orbit coupling. The free electrons' damping isn't calculated, but taken as 0.1 eV. The transitions between bands are smeared by 0.1 eV, and their lifetimes, which would smooth peaks and dips, are left out.", "A reflectance is a flat surface's at normal incidence, and the colour is that of its mirror reflection in daylight. They and ε are means over polarisations. The film is free-standing and has that mean ε, and the sunlight is AM1.5G. The sphere is far smaller than the wavelength, and a value for a range is a mean over photon energy.", "These are the figures of the magnetic order that is given, and can change much with that order. The plasma energy and colour can be far off if the moments are false.", "The lowest plasmon is taken as the first energy at which ε₁ rises through zero with an ε₂ under 2, or under 5 if that zero is sharp. The strongest peak of energy loss can lie far higher. Over 8 eV ε₁ often grazes zero, so the plasmon can be many eV wide, and another zero could have counted. Its energy hasn't been tested against measurement.", "The remaining notes are on the crystal's structure and ground state.", "r²SCAN can give a metal moments that are too large, or that the real one lacks, and can choose the wrong order."], "structure": {"cell": {"a": 4.958, "b": 5.108, "c": 6.933}, "sites": [["Mg", "4e", 0, 0.25, 0.6158], ["Co", "4c", 0.25, 0.25, 0.25], ["Ga", "4a", 0, 0, 0]], "relaxed_in": "r²SCAN", "starting_structure": "a calculated one from the Open Quantum Materials Database"}, "values": {"unscreened_plasma_energy_of_free_electrons_eV": 4.68, "least_unscreened_plasma_energy_over_polarisations_eV": 4.23, "polarisation_of_plasmon_and_onset": "along c", "lowest_plasmon_eV": 15.34, "interband_onset_eV": null, "reflectance_percent": {"450 nm": 50, "550 nm": 54, "633 nm": 59, "650 nm": 60}, "permittivity_at_633_nm": {"ε1": -5.2, "ε2": 21}, "interband_ε2": {"0.5 eV": 18, "0.75 eV": 24, "1 eV": 41, "1.25 eV": 32, "1.5 eV": 28, "2 eV": 20, "3 eV": 14, "5 eV": 8.5}, "plasmonic_quality_−ε1/ε2_at_633_nm": 0.25, "colour_CIELAB": {"L*": 79, "a*": 1, "b*": 4, "C*": 4}, "sunlight_absorbed_by_an_opaque_piece_percent": 42, "daylight_through_a_10_nm_film_percent": 25, "width_of_hyperbolic_range_eV": 0.0, "absorption_of_a_small_sphere_in_water_um2_per_um3": {"400 to 700 nm": 16, "700 to 1350 nm": 4.6}, "mean_interband_ε2_from_800_to_2500_nm": 30}, "ground_state": {"method": "r²SCAN", "program": "dft", "energy_above_hull_meV_per_atom": 0, "magnetic_order": "ferromagnetic"}, "notes_on_the_results": {"notes": ["The free electrons' plasma energy is 4.68 eV (4.2 along a, 4.8 along b and 5.0 along c). The plasmon is given for light polarised along c, where the crystal conducts best. That polarisation's ε₁ first rises through zero at 0.82 eV, but with an ε₂ of 33 that is too damped to count as a plasmon. The lowest zero that is sharp, or has little loss, is the plasmon at 15.34 eV.", "Up to 8 eV, the mean ε₂ of the transitions between bands has a local peak of 41 at 1.0 eV. For light polarised along c, the ε₂ of the transitions between bands is already over 1 at 0.3 eV, the lowest energy that is looked at, so no onset is given. A clear window, in which it stays under 1 just above the plasmon, is looked for only where the plasmon lies under 5 eV.", "At 633 nm, by axis, ε is 0.07 + 16i along a, −5.1 + 22i along b and −11 + 24i along c. Depending on the polarisation, it reflects 50% along a, 60% along b and 66% along c, a contrast of 16 points.", "The absorption of a small sphere of it in water has no strong, clear peak between 0.5 and 5 eV, but rises to 61 μm² per μm³ by 5 eV. The sphere's plasmon needs ε₁ near −3.5 and a small ε₂.", "From 1.96 eV to 3.82 eV, ε₁ is negative for one polarisation and positive for another, and that is the widest of several such stretches. But to count as hyperbolic it has to be larger in size than ε₂ in both, and no such range is 0.05 eV wide. Within that stretch it comes nearest at 2.72 eV, where ε is 4.9 + 16i along a, −5.8 + 14i along b and −2.2 + 12i along c."]}, "run_times": {"this_property": ["r²SCAN single point with independent-particle optics (6 atoms, 1,024 k-points, 38 empty bands, k·p interpolation between the k-points, spin-polarised): 30 min on 4 vCPUs (AMD EPYC)."]}}